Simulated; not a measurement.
{"formula": "Ni4AmO8", "space_group": "C2/m", "property": "relaxed structure and formation energy", "method": {"name": "r²SCAN+U (U = 2.4 eV on Ni)", "program": "dft", "known_error": "On oxides and halides with a U in our tests, it missed measured formation enthalpies by 0.03 eV per atom and volumes by 1% on average."}, "notes": ["DFT took every step of the relaxation. No distortion of lower symmetry was looked for, except any that an order of spins or orbitals brings, so the crystal may be unstable against one.", "The values with spin–orbit coupling rest on a further run, with no atom moved and the spins started along c. All the others leave it out. With Pa to Cm we haven't tested the coupling's effect on the formation energy against measurement, and it can differ much between functionals and between programs.", "The hull is built from a list of measured and predicted phases of these elements, in the same method. Most of those were relaxed by a learned potential and then loosely by DFT, which in a few left the potential's cell as it was.", "The energies of the metals with a U, and of O₂, F₂ and Cl₂, each have a shift that is fitted to measured formation enthalpies.", "The density takes Am's mass number as 243.", "A label such as Ni1 counts that element's sites, in the structure's order.", "The formation energy is relative to Ni's fitted energy, distorted double hcp Am (antiferromagnetic in r²SCAN, unlike the real metal) and O₂'s fitted energy.", "Nearly all the compounds of Am from which the hull is built are copies of like elements' compounds, so a missing competing phase is likelier than usual.", "A partly filled 5f shell has several states in r²SCAN, and a calculation can end in one that is up to 0.1 eV per atom above the lowest, with another gap and another ranking of the magnetic orders. In our tests against measurement, r²SCAN bound trivalent americium too weakly, by about 0.8 eV for each Am atom, and tetravalent by 0.4. So it can make americium divalent where it really isn't.", "The moments on americium are the spins alone, without the orbital moment. In trivalent americium, the usual kind, the orbital moment cancels the spin, so americium may really have no moment.", "Americium has no stable isotope, so this crystal is radioactive.", "r²SCAN+U can choose the wrong magnetic order, or give one to a crystal that really has none.", "With a U, an order of the d orbitals can distort a crystal far more than it really does."], "caution": "Some of these results are doubtful; see the notes after them.", "structure": {"cell": {"a": 10.042, "b": 5.683, "c": 6.255, "beta": 120.72}, "sites": [["Ni", "2a", 0, 0, 0], ["Ni", "2b", 0, 0.5, 0], ["Ni", "4e", 0.25, 0.25, 0], ["Am", "2c", 0, 0, 0.5], ["O", "4i", 0.2173, 0, 0.1696], ["O", "4i", 0.2608, 0, 0.8089], ["O", "8j", 0.0083, 0.2322, 0.7949]], "relaxed_in": "r²SCAN+U (U = 2.4 eV on Ni)", "before_relaxation": {"source": "a guess, made by putting other elements into another crystal's structure, with its cell estimated from like compounds, by learned potentials and a fit to DFT's volumes", "space_group": "R-3m", "cell": {"a": 5.693, "c": 16.809}, "sites": [["Ni", "3a", 0, 0, 0], ["Ni", "9e", 0.5, 0, 0], ["Am", "3b", 0, 0, 0.5], ["O", "6c", 0, 0, 0.2756], ["O", "18h", 0.158, 0.842, 0.6076]]}}, "values": {"formation_energy_eV_per_atom": -1.383, "energy_above_hull_meV_per_atom": 122, "band_gap_eV": 0.31, "gap_is_direct": false, "least_direct_gap_eV": 0.51, "density_g_per_cm3": 6.56, "volume_Å3_per_atom": 11.8, "magnetic_order": "ferromagnetic", "kind_of_order_is_decided_in_this_method": false, "net_moment_μB_per_formula_unit": 9.0, "formation_energy_with_spin_orbit_eV_per_atom": -1.405, "band_gap_with_spin_orbit_eV": 0.39, "dimensions_of_bonding": 3, "is_polar": false, "nearest_neighbours_Å": {"Ni–O": 1.87, "Am–O": 2.23}, "neighbours": {"Ni1": "6 O (4 at 1.87 and 2 at 1.88 Å) [NiO₆ octahedron, angles 87 to 93°]", "Ni2": "6 O (4 at 2.02 and 2 at 2.07 Å) [NiO₆ octahedron, angles 82 to 98°]", "Ni3": "6 O (4 at 1.90 and 2 at 2.09 Å) [NiO₆ octahedron, uneven bonds, angles 80 to 100°]", "Am": "6 O (4 at 2.23 and 2 at 2.33 Å)", "O1": "3 Ni (1 at 1.88 and 2 at 1.90 Å)", "O2": "3 Ni (2 at 1.90 and 1 at 2.07 Å) and 1 Am at 2.33 Å", "O3": "3 Ni (1 at 1.87, 1 at 2.02 and 1 at 2.09 Å) and 1 Am at 2.23 Å"}, "shortest_distances_of_other_pairs_Å": {"Ni–Ni": 2.84, "Ni–Am": 3.13}, "lowest_mixture_of_other_formulas": [{"formula": "Ni7O8", "space_group": "Fm-3m", "share_of_atoms": 0.659, "formation_energy_eV_per_atom": -1.166, "structure_is_from": "our own calculations"}, {"formula": "AmO2", "space_group": "Fm-3m", "share_of_atoms": 0.231, "formation_energy_eV_per_atom": -3.191}, {"formula": "O2", "share_of_atoms": 0.11}], "energy_above_that_mixture_meV_per_atom": 122}, "notes_on_the_results": {"notes": ["The crystal's relaxation began in space group R-3m with 13 atoms in the primitive cell, and didn't keep that symmetry.", "Through their 6 O, Ni1 and Ni3 each share edges with 6 Ni and 2 Am. Through its 6 O, Ni2 shares edges with 6 Ni, and corners with 6 Am. Through its 6 O, Am shares edges with 6 Ni, and corners with 6 Ni.", "No other structure of this formula was found to lie lower.", "The magnetic order is undecided, since the lowest states are too close to rank with confidence.", "The gap depends on the order: in r²SCAN+U and on the same k-points, another state, with a net moment of 5.0 μB per formula unit, has a gap that is 0.11 eV wider.", "Occupations of the d shells' natural orbitals, out of 1 for each spin, with U = 2.4 eV on Ni: Ni2, majority 1.00 × 2, 0.99, 0.97, 0.96 and minority 1.00 × 2, 0.99, 0.16, 0.15; Ni3, majority 1.00, 0.99 × 3, 0.63 and minority 1.00, 0.99 × 2, 0.35, 0.25; Ni1, majority 0.99 × 3, 0.57, 0.55 and minority 1.00 × 3, 0.52 × 2.", "The electrons with a U may settle in several states, and this is the lowest that a search found in this cell. The orbitals with a U have less symmetry than the starting structure, and the atoms were free to follow.", "The band gap is indirect, from the zone-boundary point k = (0, 0, 0.5) to a point near k = (0.91, 0, −0.52). Both edges of the gap belong to the majority spin. The least direct gap within one spin lies at the zone-boundary point k = (1, 0, −0.5). r²SCAN puts the filled 5f levels of americium too high and the empty ones too low, so the real gap may be much wider than r²SCAN's, as it was by 1.5 to 2 eV in our tests of three dioxides. Here k is in the reciprocal axes of the conventional cell.", "Spin–orbit coupling changes the gap by at most a third, and on average narrows the direct gaps by under a third of the least one, so the bands are taken not to be inverted by it."]}, "run_times": {"relaxation_and_ground_state": ["r²SCAN+U single point, 31 runs (spin-polarised): from 20 s (13 atoms, 5×5×5 k-mesh, light settings) to 2.5 min (13 atoms, 4×4×4 k-mesh) on 4 vCPUs (Intel Xeon), summing to 27 min.", "r²SCAN+U single point, 19 runs (spin-polarised): from 7 s (13 atoms, 100 k-points, light settings) to 98 s (26 atoms, 64 k-points, light settings) on 16 vCPUs, summing to 14 min.", "r²SCAN+U search for the lowest filling of the orbitals, 4 runs (13 atoms, 16 k-points, spin-polarised, light settings): 21 s to 3.6 min each on 4 vCPUs (Intel Xeon), summing to 6.1 min.", "r²SCAN+U relaxation, 5 runs (13 atoms, spin-polarised): from 81 s (120 k-points, 6 steps) to 13 min (320 k-points, 11 steps) on 16 vCPUs (Intel Xeon), summing to 26 min.", "r²SCAN+U single point with band energies, 3 runs (13 atoms, 280 k-points, spin-polarised): from 39 s (bands at 43 k-points) to 2.0 min (bands at 229 k-points) on 16 vCPUs (Intel Xeon), summing to 3.5 min.", "r²SCAN+U single point with band energies (13 atoms, 100 k-points, bands at 17 k-points, spin-polarised): 85 s on 4 vCPUs (Intel Xeon).", "r²SCAN+U+SOC single point with band energies, 2 runs (13 atoms, 100 k-points): 2.7 min (bands at 17 k-points) and 4.3 min (with a search for the band edges over many further k-points) on 16 vCPUs.", "Together these used 16 vCPU-hours."]}}